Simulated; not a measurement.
{"formula": "Sr3Au4Sn4", "space_group": "Immm", "property": "plasma frequency and Fermi velocity", "method": {"name": "r²SCAN", "program": "The DFT code and BoltzTraP2 26.3.1", "known_error": "In our tests on 28 metals, its plasma frequencies missed the measured ones by 13% in the median and were mostly too high, most of all in the magnets Fe and FeSn, at 1.7 and 2.6 times the measured."}, "notes": ["BoltzTraP2 interpolated the bands from 850 irreducible k-points. The sums over the Fermi surface are at 300 K, without spin–orbit coupling. The plasma frequency is Drude's, unscreened. All electrons are taken to have one mean free path λ, which isn't calculated. Correlations that make electrons heavier are left out."], "structure": {"cell": {"a": 4.366, "b": 4.711, "c": 28.678}, "sites": [["Sr", "2a", 0, 0, 0], ["Sr", "4j", 0.5, 0, 0.355], ["Au", "4i", 0, 0, 0.4518], ["Au", "4j", 0.5, 0, 0.1895], ["Sn", "4i", 0, 0, 0.2531], ["Sn", "4j", 0.5, 0, 0.095]], "relaxed_in": "r²SCAN", "starting_structure": "a calculated one from the Alexandria database"}, "values": {"plasma_frequency_eV": 4.18, "rms_fermi_velocity_1e5_m_per_s": 6.82, "resistivity_times_mean_free_path_1e-16_ohm_m2": 20.1, "lowest_plasma_frequency_eV": 2.48, "highest_plasma_frequency_eV": 4.87, "resistivity_times_mean_free_path_along_best_axis_1e-16_ohm_m2": 15.0, "resistivity_times_mean_free_path_along_worst_axis_1e-16_ohm_m2": 57.9}, "ground_state": {"method": "r²SCAN", "program": "dft", "energy_above_hull_meV_per_atom": 46, "magnetic_order": "none"}, "notes_on_the_results": {"notes": ["The plasma frequency is 4.87 eV along b, 4.74 along a and 2.48 along c, with a root mean square of 4.18. On their own k-mesh, these sums have 0.39 states per eV and atom at the Fermi level.", "The resistivity times λ is 15.0 × 10⁻¹⁶ Ω m² along b, 15.3 along a and 57.9 along c, with a harmonic mean of 20.1."]}, "run_times": {"this_property": ["r²SCAN single point with band energies, 7 runs (11 atoms, 144 k-points): from 12 s (bands at 57 k-points) to 40 s (bands at 850 k-points) on 16 vCPUs (AMD EPYC), summing to 3.5 min.", "BoltzTraP2, band interpolation and Boltzmann transport, 4 runs (11 atoms, 7 bands): from 4 s (57 irreducible k-points) to 9 s (850 irreducible k-points) on 4 vCPUs (AMD EPYC), summing to 23 s.", "Together these used 57 vCPU-minutes."]}}